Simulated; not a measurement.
{"formula": "SiC", "space_group": "R3m", "property": "point defect", "of": {"defect": "B on Si's site", "site": ["Si", "3a", 0, 0, 0.5334]}, "method": {"name": "r²SCAN supercell at one k-point, searched from several starting structures in PBEsol, corrected for its size, and set against HSE06's band edges", "program": "VASP 6.6.1, with our DFT code for the band edges and the permittivity, and pydefect 0.10.1 for the correction", "known_error": "Twenty-four acceptors' levels were 0.26 eV from measured ones on average, and mostly too deep, and localised holes were up to 0.8 eV too deep; formation energies were 0.5 eV off for Schottky and Frenkel pairs, nearly all in halides, and a like calculation of neutral oxygen vacancies was 0.8 eV off."}, "notes": ["Charges from +1 to −1 were calculated, in a supercell of 120 atoms whose images lie 10.7 Å apart. There, at one mean-value k-point, away from Γ, VASP relaxed eight defect structures with PBEsol, and then, with r²SCAN, the best at each charge that the defect held. A relaxation stops, often at its first step in the second functional, once it is predicted to gain under 4 meV more in the first or 8 meV in the second, and that gain is counted. One that runs out of steps may have up to 50 meV left. The size correction (after Kumagai and Oba) uses a static permittivity of 9.8 to 10.3 by axis. Of three sites it is on the one that is lowest at a charge of −1, by 0.02 and 0.06 eV in PBEsol. Its other charges were started only there, and on another site its levels may differ. Of the five sites that Si has, only three were calculated.", "The remaining notes are on the crystal's structure and ground state.", "The gap in r²SCAN is typically 20 to 30% too narrow, by our tests."], "caution": "Some of these results are doubtful; see the notes after them.", "structure": {"cell": {"a": 3.078, "c": 37.775}, "sites": [["Si", "3a", 0, 0, 0], ["Si", "3a", 0, 0, 0.1334], ["Si", "3a", 0, 0, 0.2668], ["Si", "3a", 0, 0, 0.5334], ["Si", "3a", 0, 0, 0.7334], ["C", "3a", 0, 0, 0.05], ["C", "3a", 0, 0, 0.1833], ["C", "3a", 0, 0, 0.3167], ["C", "3a", 0, 0, 0.5835], ["C", "3a", 0, 0, 0.7835]], "relaxed_in": "r²SCAN", "starting_structure": "a calculated one from the Materials Project"}, "values": {"host_band_gap_eV": 2.85, "stable_charges": [0, -1], "further_charges_may_be_stable": true, "transition_levels": [{"charges": "0/-1", "above_valence_band_eV": 0.47, "below_conduction_band_eV": 2.38}], "formation_energy_with_fermi_level_at_valence_band_top_eV": {"0": 2.5, "-1": 2.97}, "formation_energy_with_fermi_level_in_mid_gap_eV": 1.54, "growth_for_these_energies": {"favours_the_defect": "most", "chemical_potentials_from_elements_at_0_K_eV": {"B": -0.16, "Si": -0.6}, "in_equilibrium_with": ["elemental C", "solid B₄C from the Materials Project"]}, "unpaired_electrons": {"0": 1, "-1": 0}}, "measured": ["Measured on SiC (15R, R3m): defect level above the valence band 666 meV, or 0.666 eV (for B, acceptor, hexagonal site, photoluminescence).", "Measured on SiC (15R, R3m): defect level above the valence band 0.73 eV (for B, acceptor, optical ionisation).", "Measured on SiC (15R, R3m): defect level above the valence band 700 meV (for B, acceptor, cubic site, photoluminescence).", "Measured on SiC (15R, R3m): defect level above the valence band 0.39 eV (for B, acceptor, thermal ionisation)."], "ground_state": {"method": "r²SCAN", "program": "our DFT code", "energy_above_hull_meV_per_atom": 0, "magnetic_order": "none"}, "notes_on_the_results": {"notes": ["Aligned by the mean electrostatic potential, HSE06's valence-band top lies 0.49 eV below r²SCAN's, and its conduction-band bottom 0.03 eV above r²SCAN's, whose gap is 2.34 eV with the supercell's settings. Unless it is said below, a deep level stays put while those edges move, so its depth changes by that edge's shift.", "At the level (0/−1) the hole is localised on and around one C (one with 1 B and 3 Si neighbours), though it is at the point of spreading. Its energy is taken from the orbital that it empties, in the distorted cell with that orbital filled, since r²SCAN would spread it out, and moves with the valence-band top from r²SCAN to HSE06. In our tests holes that spread this far over their neighbours came out 0.2 to 0.3 eV too deep in a cell of the usual size. It isn't known whether the defect can turn positive, since no starting structure put a second hole into the first one's distortion.", "At a charge of −1, it has 4 C at 1.76 Å, where Si had 4 C at 1.89 Å. At a charge of 0 the defect has the localised hole. 15% of its orbital is on one C, with 7% on another C nearby. The first C's bond to B, of 1.75 Å, lengthens by 0.18 Å, and its 3 bonds to Si, of 1.89 Å, shorten by 0.01 Å.", "The following capture's numbers are only for information, and aren't settled, since the carrier is loosely trapped, and in GaN such a one's emission came out 0.8 eV too low. At a charge of 0 the defect can capture an electron from the conduction-band bottom, which frees 2.38 eV. The atoms then move, by 0.6 amu^½ Å in mass-weighted distance, and give 0.27 eV to phonons, so the emission peaks at 2.11 eV. Of that relaxation, 0.09 eV is the correction for the cell's size, mostly for the ions' polarisation beyond it. The motion and its forces are only those within the cell. By the forces that set off that motion, the phonons' mean energy is 83 meV, and so the Huang–Rhys factor is 3.3. That makes the band 0.35 eV wide at half its height in the cold, and 0.37 eV at 300 K. The two states' parabolas cross 4.1 eV up, which is the classical barrier to capture without light. Any error in HSE06's gap passes into these energies.", "Only the nearest neighbours are listed, so longer bonds may be left out. HSE06 often makes so wide a gap too narrow, by a few tenths of an eV or, in the widest, by over 2 eV, so levels may lie further from one edge or both than is given, and one just inside the true gap may be missed. The edges' error also passes into the formation energies of charged states, and of those with a shallow or localised carrier.", "The remaining notes are on the crystal's structure and ground state.", "Another structure of this formula is level with the crystal within the error of its estimate. The estimate rests on a stored DFT result in VASP's r²SCAN, shifted by a fit to the scale of our DFT code's r²SCAN. Only the shift depends on a structure that a learned potential relaxed."]}, "run_times": {"this_property": ["Our DFT code, r²SCAN single point (10 atoms, 121 k-points): 5 s on 4 vCPUs (AMD EPYC).", "Our DFT code, HSE06 single point with band energies (10 atoms, 121 k-points, bands at 2 k-points): 2.6 min on 16 vCPUs (AMD EPYC).", "Our DFT code, r²SCAN single point with band energies (10 atoms, 200 k-points, bands at 4 k-points): 7 s on 4 vCPUs (AMD EPYC).", "Our DFT code, r²SCAN DFPT Γ-point phonons, permittivity and Born charges with their ground state (10 atoms, 121 k-points, 256-point k-mesh for the density and further k-points of its own for the field's response): 18 s on 16 vCPUs (AMD EPYC).", "pydefect, finite-size charge corrections, 11 runs: 2 to 3 s each on 4 vCPUs (Intel Xeon), summing to 24 s.", "Its runs, timed or not, include those on the perfect crystal, and any on an element, but not those behind its hull of competing phases."]}}